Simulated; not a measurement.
{"formula": "AgGa2AsSe2", "space_group": "I-4m2", "property": "point defect", "of": {"defect": "Ni on Ga's site"}, "method": {"name": "r²SCAN+rVV10 supercell at one k-point, searched from several starting structures in PBEsol, corrected for its size, and set against HSE06's band edges", "program": "VASP 6.6.1, with our DFT code for the band edges and the permittivity, and pydefect 0.10.1 for the correction", "known_error": "Twenty-nine levels of Ti to Cu, nearly all in tetrahedral semiconductors, were 0.2 eV from measured ones on average, but both in gaps of over 3.5 eV were 0.8 too high; formation energies were 0.5 eV off for Schottky and Frenkel pairs, nearly all in halides, and a like calculation of neutral oxygen vacancies was 0.8 eV off."}, "notes": ["Where Ni has a partly filled d or f shell, its levels are less sure, since r²SCAN misplaces such a shell.", "The remaining notes are on the crystal's structure and ground state.", "r²SCAN+rVV10 puts Cu's and Ag's filled d levels too high, so such a compound's gap is typically 0.6 to 1.1 eV too narrow, and can close."], "caution": "Some of these results are doubtful; see the notes after them.", "values": {"host_band_gap_eV": 0.92, "stable_charges": [0, -1], "transition_levels": [{"charges": "0/-1", "above_valence_band_eV": 0.37, "below_conduction_band_eV": 0.55}], "formation_energy_with_fermi_level_at_valence_band_top_eV": {"+1": 2.07, "0": 1.36, "-1": 1.73, "-2": 3.09}, "formation_energy_with_fermi_level_in_mid_gap_eV": 1.27, "growth_for_these_energies": {"favours_the_defect": "most", "chemical_potentials_from_elements_at_0_K_eV": {"Ni": -0.67, "Ga": -0.77}, "in_equilibrium_with": ["the phases into which the crystal would decompose, in its place", "elemental Ag", "solid GaAs from the Materials Project", "solid AgGaSe₂ from the Materials Project", "solid NiAs₂ from the Materials Project", "solid Ga₂Se₃ from the Materials Project"]}, "unpaired_electrons": {"0": 1, "-1": 2}, "capture_of_a_carrier": {"charge_before": 0, "captures": "electron", "zero_phonon_line_eV": 0.55, "relaxation_energy_eV": 0.14, "mean_phonon_energy_meV": 22, "huang_rhys_factor": 6.5, "classical_barrier_to_nonradiative_capture_eV": 0.3, "emission_peak_if_radiative_eV": 0.41, "emission_width_at_300_K_eV": 0.21}}, "structure": {"cell": {"a": 3.963, "c": 18.236}, "sites": [["Ag", "2a", 0, 0, 0], ["Ga", "4e", 0, 0, 0.3273], ["As", "2c", 0, 0.5, 0.25], ["Se", "4f", 0, 0.5, 0.5946]], "relaxed_in": "r²SCAN+rVV10", "starting_structure": "a calculated one, made by putting other elements into a structure from the Materials Project or the Crystallography Open Database and relaxing it with the learned potential PET-OMat"}, "ground_state": {"method": "r²SCAN+rVV10", "program": "our DFT code", "energy_above_hull_meV_per_atom": 24, "magnetic_order": "none"}, "notes_on_the_results": {"notes": ["Charges from +3 to −3 were calculated, in a supercell of 54 atoms whose images lie 11.9 Å apart. There, at one mean-value k-point, away from Γ, VASP relaxed 34 defect structures with PBEsol, and then, with r²SCAN+rVV10, the best at each charge that the defect held. A relaxation stops, often at its first step in the second functional, once it is predicted to gain under 4 meV more in the first or 8 meV in the second, and that gain is counted. One that runs out of steps may have up to 50 meV left. The size correction (after Kumagai and Oba) uses a static permittivity of 9.8 to 11.4 by axis, from our DFT code's perturbation theory with r²SCAN. That functional gives this crystal a direct gap of only 0.40 eV, so the permittivity is a rough one, from a coarse k-mesh that avoids the points of high symmetry.", "Aligned by the mean electrostatic potential, HSE06's valence-band top lies 0.29 eV below r²SCAN+rVV10's, and its conduction-band bottom 0.28 eV above r²SCAN+rVV10's, whose gap is 0.34 eV with the supercell's settings. Unless it is said below, a deep level stays put while those edges move, so its depth changes by that edge's shift.", "At a charge of −1, with two unpaired electrons and 71% of the atoms' spin on one Ni, it has 2 As at 2.34 Å and 2 Se at 2.34 Å, where Ga had 2 As at 2.43 Å and 2 Se at 2.44 Å. At a charge of 0, with one unpaired electron and 78% of the atoms' spin on one Ni, it has 2 As at 2.32 Å and 2 Se at 2.32 Å, where Ga had 2 As at 2.43 Å and 2 Se at 2.44 Å.", "These energies put the crystal 24 meV per atom above its competing phases of other formulas, which is within the functional's error, so it is taken as level with them, which narrows the chemical potentials' range or fixes them.", "At a charge of 0 the defect can capture an electron from the conduction-band bottom, which frees 0.55 eV. The atoms then move, by 2.6 amu^½ Å in mass-weighted distance, and give 0.14 eV to phonons, so the emission peaks at 0.41 eV. Of that relaxation, 0.05 eV is the correction for the cell's size, mostly for the ions' polarisation beyond it. The motion and its forces are only those within the cell. By the forces that set off that motion, the phonons' mean energy is 22 meV, and so the Huang–Rhys factor is 6.5. That makes the band 0.13 eV wide at half its height in the cold, and 0.21 eV at 300 K. The two states' parabolas cross 0.30 eV up, which is the classical barrier to capture without light. Any error in HSE06's gap passes into these energies. Stiff modes rule the phonons' mean energy, so the Huang–Rhys factor is a lower bound. This isn't the light of a transition within Ni's own d or f shells, which wasn't calculated. In our tests in GaN, this method's emission peaks were 0.15 to 0.9 eV too low.", "With the Fermi level at the valence-band top, the formation energy is 5.18 eV at a charge of −3. By these runs that charge is never stable, and in a larger cell the defect may not keep it.", "At a charge of +1, where it isn't stable, the last carriers may be the band's own, which only so small a cell holds near the defect. Only the nearest neighbours are listed, so longer bonds may be left out."]}, "run_times": {"this_property": ["Our DFT code, r²SCAN single point, 2 runs (6 atoms): 11 s (256 k-points) and 16 s (64 k-points) on 4 vCPUs.", "Our DFT code, r²SCAN single point with band energies, 4 runs (6 atoms): from 9 s (243 k-points, bands at 3 k-points) to 15 s (243 k-points, bands at 87 k-points) on 4 vCPUs, summing to 43 s.", "Our DFT code, HSE06 single point, 2 runs (6 atoms, 147 k-points): 32 to 40 s each on 16 vCPUs (AMD EPYC).", "Our DFT code, r²SCAN DFPT permittivity and Born charges with their ground state (6 atoms, 64 k-points): 4.3 min on 4 vCPUs (AMD EPYC).", "Our DFT code, r²SCAN DFPT Γ-point phonons with their ground state (6 atoms, 64 k-points): 12 min on 4 vCPUs (AMD EPYC).", "pydefect, finite-size charge corrections, 42 runs: 2 to 4 s each on 4 vCPUs (AMD EPYC), summing to 1.8 min.", "Its runs, timed or not, include those on the perfect crystal, and any on an element, but not those behind its hull of competing phases."]}}